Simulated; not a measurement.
{"formula": "VGe", "space_group": "P2_13", "property": "plasma frequency and Fermi velocity", "method": {"name": "r²SCAN", "program": "The DFT code and BoltzTraP2 26.3.1", "known_error": "In our tests on 28 metals, its plasma frequencies missed the measured ones by 13% in the median and were mostly too high, most of all in the magnets Fe and FeSn, at 1.7 and 2.6 times the measured."}, "notes": ["BoltzTraP2 interpolated the bands from 121 irreducible k-points. The sums over the Fermi surface are at 300 K, without spin–orbit coupling. The plasma frequency is Drude's, unscreened. All electrons are taken to have one mean free path λ, which isn't calculated. Correlations that make electrons heavier are left out."], "structure": {"cell": {"a": 4.842}, "sites": [["V", "4a", 0.1122, 0.1122, 0.1122], ["Ge", "4a", 0.4039, 0.4039, 0.4039]], "relaxed_in": "r²SCAN", "starting_structure": "a calculated one from the Alexandria database"}, "values": {"plasma_frequency_eV": 3.42, "rms_fermi_velocity_1e5_m_per_s": 3.68, "resistivity_times_mean_free_path_1e-16_ohm_m2": 15.9}, "ground_state": {"method": "r²SCAN", "program": "dft", "energy_above_hull_meV_per_atom": 75, "magnetic_order": "none"}, "run_times": {"this_property": ["r²SCAN single point with band energies, 2 runs (8 atoms, 432 k-points): 12 s (bands at 48 k-points) and 18 s (bands at 121 k-points) on 4 vCPUs (AMD EPYC).", "r²SCAN single point with band energies (8 atoms, 432 k-points, bands at 320 k-points): 13 s on 16 vCPUs (AMD EPYC).", "BoltzTraP2, band interpolation and Boltzmann transport, 2 runs (8 atoms, 8 bands): 3 s (121 irreducible k-points) and 4 s (48 irreducible k-points) on 4 vCPUs (AMD EPYC).", "Together these used 5.9 vCPU-minutes."]}}